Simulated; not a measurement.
{"series": "Si on the Hf site of amorphous HfO₂ in a stack of HfO₂ on Si(001), by its depth at interface 2, the lower (001) face of Si under HfO₂", "what_changes": "its depth, and with it the local bonds and strain, and the potential of any built-in field, which in a glass is an accident of this small cell", "about": "These values are gathered from the members' own records, and the series may have further members that aren't given here. A pair of members is compared in the methods that have both. The methods disagree on it if two put it in opposite orders, each by more than any stated margin, and it's otherwise too close to tell if one is within that margin. Signs are counted likewise. A percentage is null where the mean size is within the margin. Agreement between methods doesn't show that they're right.", "quantities": [{"quantity": "the formation energy of charge 0, in eV, with atoms exchanged with their elements", "methods_and_checks": ["Plane-wave PAW DFT, with waves that fade out about a cutoff of 510 eV and end at 561, the one k-point (¼, ¼, ¼) and 0.01 eV of Gaussian smearing. The meta-GGA r²SCAN and the screened hybrid HSE06 each relaxed all the atoms, at a fixed lattice. Each cell is a periodic stack of 200 to 350 atoms or so, and a charge's images are corrected for in a model of layered dielectrics. Each charge has the lowest form that a search found near that site with the charge kept at the defect. Where a level lies outside the stack's gap, one of its charges is only metastable, and may lie several eV over a form that gives its carrier to the bands. A layer's band edges are calculated apart, in the same functional on a k-mesh, and lined up by the potential at its inner atoms. They are the bulk material's, and lack a thin layer's confinement, though a monolayer's are those of the lone sheet. A crystal's have r²SCAN's shift from spin–orbit coupling, which nothing else has, and a glass's lie in the tails of its bands. Against 10 measured levels of dangling bonds at Si and SiC under SiO₂, HSE06 was 0.58 eV off on average (28% of the gap). That failed our check, as it did no better between like cases than predicting no change. On Si its +1/0 levels were on average 0.31 eV too low (28%), and its 0/−1 levels 0.13 eV too high (12%). On SiC those of a C adatom over a second-layer C, which may not be the measured centre, were 2.01 eV too high (62%). Against 46 measured levels of main-group defects in bulk crystals, placed in the middle of such stacks' channels, HSE06 gave a value for 43, and was 0.13 eV off on average (7% of the gap). That missed our marks, but beat predicting no change between like cases. Against 24 measured levels of transition metals placed likewise, HSE06 was 0.18 eV off on average (13% of the gap). That passed our check. Against 9 measured levels in insulators, which are less surely assigned, HSE06 gave a value for 7, and was 0.54 eV off on average (8% of the insulator's calculated gap), mostly too low. That missed our marks, but beat predicting no change between like cases. Against 36 measured valence offsets at insulators, HSE06 was 0.73 eV off on average (36% of their size), mostly too low. That missed our marks, but beat predicting no change between like cases. HSE06's isotropic hyperfine couplings were a median of 22% from 9 measured ones. That missed our marks, but beat predicting no change between like cases."], "members": [{"member": "6.2 Å into the amorphous HfO₂ from interface 2, the lower (001) face of Si under HfO₂ (at Hf160, which was bonded to six O)", "note": "In HSE06's charge 0 the stack has rebonded well beyond the defect, and an atom over 5 Å away has moved by over 1 Å. Its energy and levels include that rearrangement. In HSE06's charge 0 the atoms that have moved or rebonded reach nearly or right across the cell, so that form may need its own periodic images. A cell of twice the area gave no check of it.", "HSE06": 2.56, "HISS": 2.62, "r²SCAN": 2.77}, {"member": "4.1 Å into the amorphous HfO₂ from interface 2, the lower (001) face of Si under HfO₂ (at Hf212, which was bonded to seven O)", "note": "In HSE06's charge 0 the atoms that have moved or rebonded reach nearly or right across the cell, so that form may need its own periodic images. ", "HSE06": 3.39, "HISS": 3.52, "r²SCAN": 3.61}, {"member": "2.9 Å into the amorphous HfO₂ from interface 2, the lower (001) face of Si under HfO₂ (at Hf213, which was bonded to six O)", "note": "In HSE06 these atoms have left their sites in the clean stack, by up to 1.6 Å: in charge 0, O222. The energies and levels of such a charge include that rearrangement. In HSE06's charge 0 the atoms that have moved or rebonded reach nearly or right across the cell, so that form may need its own periodic images. ", "HSE06": 1.84, "HISS": 1.9, "r²SCAN": 2.11}, {"member": "2.4 Å into the amorphous HfO₂ from interface 2, the lower (001) face of Si under HfO₂ (at Hf153, which was bonded to seven O)", "HSE06": 3.19, "HISS": 3.29, "r²SCAN": 3.38}], "agreement": {"margin": 0.05, "all methods": {"on_each_member's_sign": {"agree": 4, "disagree": 0}, "on_each_pair's_order": {"agree": 6, "disagree": 0}}, "HISS against HSE06": {"on_each_member's_sign": {"agree": 4, "disagree": 0}, "on_each_pair's_order": {"agree": 6, "disagree": 0}, "mean_difference": 0.0875, "mean_absolute_difference_as_percent_of_the_mean_size": 3.2, "mean_absolute_difference_in_changes_between_members_as_percent_of_their_mean_size": 4.7}, "r²SCAN against HSE06": {"on_each_member's_sign": {"agree": 4, "disagree": 0}, "on_each_pair's_order": {"agree": 6, "disagree": 0}, "mean_difference": 0.222, "mean_absolute_difference_as_percent_of_the_mean_size": 8.1, "mean_absolute_difference_in_changes_between_members_as_percent_of_their_mean_size": 4.7}}}]}